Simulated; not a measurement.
{"formula": "GdZrAu2Ga2", "space_group": "P-6m2", "property": "magnetic ground state among collinear orders", "method": {"name": "r²SCAN", "program": "dft", "known_error": "On compounds whose moments are Gd's in our tests, it told rightly whether a magnet has a net moment or is an antiferromagnet in 74 of 88, and gave a net moment to 14 of the 68 antiferromagnets. Its competing phases and elements may have used any of our builds. Put on one zero, their energies agreed within 0.13 meV per atom in nine of ten, but about one magnetic run in fifty ended in another state."}, "notes": ["The moments are spins alone, and a site's is that within a sphere whose radius is about 0.4 of its atom's shortest bond.", "The values with spin–orbit coupling rest on a further run, with no atom moved and the spins started along c. All the others leave it out.", "The polarisation is averaged over about 0.1 eV.", "r²SCAN can choose the wrong magnetic order in a metal."], "caution": "Some of these results are doubtful; see the notes after them.", "values": {"magnetic_order": "ferromagnetic", "kind_of_order_is_decided_in_this_method": true, "net_moment_μB_per_formula_unit": 7.75, "magnetisation_T": 0.76, "site_moments_μB": {"Gd": 7.2, "Zr": 0.19}, "spin_polarisation_at_fermi_level_percent": 45, "with_spin_orbit": {"sizes_of_spin_moments_μB": {"Gd": 7.19, "Zr": 0.2}, "net_spin_moment_μB_per_formula_unit": 7.81}, "without_it_on_the_same_k_points": {"sizes_of_spin_moments_μB": {"Gd": 7.22, "Zr": 0.22}, "net_spin_moment_μB_per_formula_unit": 7.89}, "list_of_orders": [{"order": "parallel spins", "energy_meV_per_magnetic_atom": 0}, {"order": "spins opposed in 2/3 of the Gd–Gd pairs at 4.46 Å and none at 6.90 Å", "energy_meV_per_magnetic_atom": 16.4}, {"order": "spins opposed in none of the Gd–Gd pairs at 4.46 Å and half at 6.90 Å", "energy_meV_per_magnetic_atom": 16.7}, {"order": "spins opposed in none of the Gd–Gd pairs at 4.46 Å and all at 6.90 Å", "energy_meV_per_magnetic_atom": 17.0}]}, "structure": {"cell": {"a": 4.46, "c": 6.903}, "sites": [["Gd", "1a", 0, 0, 0], ["Zr", "1b", 0, 0, 0.5], ["Au", "2h", "1/3", "2/3", 0.2684], ["Ga", "2i", "2/3", "1/3", 0.2935]], "relaxed_in": "r²SCAN", "starting_structure": "a calculated one, made by putting other elements into a structure from the Materials Project or the Crystallography Open Database and relaxing it with the learned potential PET-OMat"}, "ground_state": {"method": "r²SCAN", "program": "dft", "energy_above_hull_meV_per_atom": 8}, "notes_on_the_results": {"notes": ["By their coarse meshes of k-points, the list's energies can be several meV off.", "This is the lowest state found from five collinear starts. The list's distances and energies, per Gd, are from rougher runs with fewer k-points, on the structure relaxed from parallel spins. With the two compared states relaxed and with the full k-points, the best other state lies 9.6 meV per Gd higher. The list leaves out further states, from +45 up."]}}